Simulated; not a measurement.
{"formula": "KIn5S8", "space_group": "C2/m", "property": "dielectric response", "method": {"name": "r²SCAN perturbation theory, at 0 K", "program": "dft", "known_error": "In our tests against measurements, in r²SCAN, electronic permittivities of main-group and closed-shell compounds were typically 4% too high (65 crystals)."}, "notes": ["The indices and the reflectance, at normal incidence, hold well below the gap and above the vibrations, and the polarisability is by Clausius and Mossotti's relation. A single permittivity is a mean over directions, and the single index and the reflectance follow from the mean electronic permittivity. The principal indices are listed lowest first, and the birefringence is their spread.", "Tensors have x along a and y in the plane of a and b, and a Born tensor is that of the atom at its site's listed position, with a row for each direction of the field. An element's sites are numbered in the structure's order.", "The listed frequencies are harmonic, at Γ and transverse, with each degenerate set given once, and a negative one is imaginary. Stability away from Γ wasn't calculated.", "The remaining notes are on the crystal's structure and ground state.", "The gap in r²SCAN is typically 20 to 30% too narrow, by our tests."], "caution": "Some of these results are doubtful; see the notes after them.", "values": {"static_permittivity": null, "electronic_permittivity": 6.11, "ionic_permittivity": null, "refractive_index": 2.47, "principal_refractive_indices": [2.41, 2.483, 2.52], "birefringence": 0.109, "reflectance_below_the_gap": 0.18, "electronic_polarisability_Å3_per_formula_unit": 50.5, "static_permittivity_tensor": null, "electronic_permittivity_tensor": [[6.14, 0, -0.09], [0, 6.35, 0], [-0.09, 0, 5.84]], "born_charges_e": [{"site": "K", "mean": 1.46, "tensor": [[1.55, 0, 0.09], [0, 1.15, 0], [0.04, 0, 1.69]]}, {"site": "In1", "mean": 3.55, "tensor": [[4.59, 0, 0], [0, 4.02, 0], [0.05, 0, 2.04]]}, {"site": "In2", "mean": 2.97, "tensor": [[3.31, 0, -0.06], [0, 3.47, 0], [-0.33, 0, 2.12]]}, {"site": "In3", "mean": 3.59, "tensor": [[2.44, 0, 0.22], [0, 4.03, 0], [0.47, 0, 4.29]]}, {"site": "S1", "mean": -2.32, "tensor": [[-2.85, 0, -0.69], [0, -2.27, 0], [-0.51, 0, -1.84]]}, {"site": "S2", "mean": -2.42, "tensor": [[-2.24, 0, 0.47], [0, -2.68, 0], [0.47, 0, -2.34]]}, {"site": "S3", "mean": -2.15, "tensor": [[-1.55, 0, -0.03], [0, -2.44, 0], [-0.21, 0, -2.47]]}, {"site": "S4", "mean": -2.17, "tensor": [[-2.17, 0, 0.04], [0, -2.69, 0], [0.06, 0, -1.63]]}], "infrared_active_frequencies_cm-1": [-28, 29, 51, 72, 76, 82, 89, 116, 133, 144, 162, 188, 218, 226, 229, 253, 263, 275, 286, 298, 356], "permittivity_that_each_adds": null, "other_optical_frequencies_cm-1": [39, 47, 72, 77, 126, 137, 182, 196, 200, 201, 227, 236, 257, 259, 286, 294, 315, 359], "highest_polar_longitudinal_frequency_cm-1": 368}, "structure": {"cell": {"a": 19.099, "b": 3.878, "c": 9.316, "beta": 103.46}, "sites": [["K", "2a", 0, 0, 0], ["In", "2d", 0, 0.5, 0.5], ["In", "4i", 0.145, 0, 0.4091], ["In", "4i", 0.2129, 0, 0.8379], ["S", "4i", 0.0857, 0, 0.6241], ["S", "4i", 0.2618, 0, 0.3454], ["S", "4i", 0.3355, 0, 0.0251], ["S", "4i", 0.4315, 0, 0.7159]], "relaxed_in": "r²SCAN", "starting_structure": "a calculated one from the Materials Project"}, "ground_state": {"method": "r²SCAN", "program": "dft", "energy_above_hull_meV_per_atom": 0, "magnetic_order": "none"}, "notes_on_the_results": {"notes": ["The static permittivity is too unsure to count as a result. A vibration at Γ is imaginary, at 28i cm⁻¹, so in r²SCAN the crystal would distort, unless zero-point motion or heat holds it. The ions' response holds only at a minimum. Moving the atoms along the vibration at 28i cm⁻¹ would lower the space group to Cm. From the electrons and the real vibrations alone, the static permittivity would be 23.3 along b, and from 11.4 to 15.1 in the plane of a and c, with a mean of 16.6. That leaves out a polar vibration that came out imaginary or at zero, so a real crystal's value may be far higher for a field along that vibration's dipole.", "The lowest optical vibration's kinetic energy is 94% K, and the highest one's 88% S and 12% In.", "The structure's symmetry forbids piezoelectricity."]}, "run_times": {"this_property": ["r²SCAN DFPT Γ-point phonons, permittivity and Born charges with their ground state (14 atoms, 60 k-points, further k-points of its own for the field's response): 81 s on 16 vCPUs (AMD EPYC).", "r²SCAN DFPT Γ-point phonons with their ground state (14 atoms, 192 k-points): 94 s on 16 vCPUs (AMD EPYC).", "Together these used 47 vCPU-minutes."]}}